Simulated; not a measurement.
{"formula": "Hf2Co2Ir2ZnAl", "space_group": "P-4m2", "property": "Bader charges", "method": {"name": "r²SCAN, with Bader's analysis of the density", "program": "our DFT code", "known_error": "In our tests on over 100 crystals, our DFT code's and VASP's mean charges of an element differed by 0.01 e in the median, and by about 0.3 e at most, in perchlorates, where our DFT code's match a calculation with all the electrons."}, "notes": ["A Bader charge is not an oxidation state: in a salt it's usually smaller, and in an alloy it also counts how the atoms share the space.", "Our own script averages the atoms' charges, and gives any maximum of the density on a bond between two like atoms of a non-metal or metalloid to those atoms.", "Electrons between the atoms, as in an electride, count as an atom's unless the density has a maximum there.", "The values leave out spin–orbit coupling.", "The remaining notes are on the crystal's structure and ground state.", "r²SCAN puts the magnetic metals Cr, Fe and Co too low in energy beside many of their compounds, so one that has been made can seem unstable, most of all where that element is among its competing phases.", "r²SCAN can give a metal moments that are too large, or that the real one lacks, and can choose the wrong order."], "values": {"mean_charges_e": {"Hf": 1.68, "Co": -0.44, "Ir": -2.28, "Zn": 0.26, "Al": 1.84}, "mean_basin_volumes_Å3": {"Hf": 12.0, "Co": 14.0, "Ir": 23.9, "Zn": 11.8, "Al": 6.3}}, "structure": {"cell": {"a": 4.37, "c": 6.177}, "sites": [["Hf", "1a", 0, 0, 0], ["Hf", "1c", 0.5, 0.5, 0.5], ["Co", "2g", 0, 0.5, 0.2508], ["Ir", "2g", 0, 0.5, 0.7445], ["Zn", "1b", 0.5, 0.5, 0], ["Al", "1d", 0, 0, 0.5]], "relaxed_in": "r²SCAN", "starting_structure": "a calculated one from the Open Quantum Materials Database"}, "ground_state": {"method": "r²SCAN", "program": "our DFT code", "energy_above_hull_meV_per_atom": 35, "magnetic_order": "antiferromagnetic"}, "run_times": {"this_property": ["Our DFT code, r²SCAN single point with Bader charges (16 atoms, 400 k-points, spin-polarised): 92 s on 16 vCPUs (AMD EPYC)."]}}